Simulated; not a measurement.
{"formula": "Zr6Ir5Pd", "space_group": "P2/m", "property": "orbital make-up of the electronic states", "method": {"name": "r²SCAN, with Löwdin's projections of the states", "program": "our DFT code", "known_error": "In our tests on 61 crystals, our DFT code and VASP agreed within 0.05 eV on a centre and 1 point on a share nine times in ten, but another choice of orbitals often changes a share by 10 to 60% of itself, and typically moves a centre by 0.1 eV, or by 0.3 for an early metal's d and 0.7 for a metal's p."}, "notes": ["Our DFT code projects the states on free atoms' orbitals, made orthogonal by Löwdin's method, and our own script averages over energy, so counts and shares are approximate.", "A shell's centre is the mean energy of the middle 80% of its filled states, over all its element's atoms, and its marks are the means around their 10% and 90% points. Its count includes its share of the bonds, so a formally empty shell has one too.", "Energies are from the Fermi level, and states are counted down to −12 eV, or −17 for Zr 4d. A shell may have gaps between its marks, so its centre is a mean and needn't be a level. Weight in a distant band can pull a mark far out, and the centre too.", "Densities of states are of both spins, and are converged to about 5%, except beside narrow peaks and in dips. Those at the Fermi level are averaged over about 0.1 eV, so beside a steep edge they take in its tail.", "The rest of the states lies in shells that aren't named, such as most elements' outer s, or in no orbital, as between the atoms. Most metals' empty p shells aren't projected on, so their neighbours' counts and shares take in part of that weight.", "These states are calculated without spin–orbit coupling, which would split Ir 5d."], "structure": {"cell": {"a": 4.591, "b": 6.817, "c": 7.066, "beta": 103.61}, "sites": [["Zr", "2i", 0, 0.2471, 0], ["Zr", "4o", 0.328, 0.2492, 0.6654], ["Ir", "1d", 0.5, 0, 0], ["Ir", "2m", 0.1756, 0, 0.3398], ["Ir", "2n", 0.1701, 0.5, 0.3288], ["Pd", "1e", 0.5, 0.5, 0]], "relaxed_in": "r²SCAN", "starting_structure": "a calculated one from the Alexandria database"}, "values": {"filled_shells": {"Zr 4d": {"electrons_per_atom": 2.9, "centre_eV": -3.23, "lower_mark_eV": -5.3, "upper_mark_eV": -0.5}, "Ir 5d": {"electrons_per_atom": 8.0, "centre_eV": -3.42, "lower_mark_eV": -4.9, "upper_mark_eV": -1.7}, "Pd 4d": {"electrons_per_atom": 9.2, "centre_eV": -3.81, "lower_mark_eV": -5.0, "upper_mark_eV": -1.9}}, "states_at_the_fermi_level_per_eV_per_atom": 0.66, "mean_states_per_eV_per_atom_in_ranges_from_the_fermi_level": {"−1.5 to 0 eV": 0.5, "−0.3 to 0 eV": 0.69, "0 to 0.3 eV": 0.73, "0 to 1.5 eV": 1.08}, "shares_at_the_fermi_level_percent": {"Zr 4d": 54, "Ir 5d": 28, "Pd 4d": 4, "the rest": 15}, "states_at_the_fermi_level_per_eV_per_atom_of_its_element": {"Zr 4d": 0.7, "Ir 5d": 0.43, "Pd 4d": 0.31}}, "ground_state": {"method": "r²SCAN", "program": "our DFT code", "energy_above_hull_meV_per_atom": 99, "magnetic_order": "none"}, "notes_on_the_results": {"notes": ["Within 1.5 eV of the Fermi level the density of states, per eV and atom and averaged over about 0.1 eV, is highest (1.25) at +0.55 eV. Within 1.5 eV of the Fermi level it is lowest (0.26) at −1.10 eV."]}, "run_times": {"this_property": ["Our DFT code, r²SCAN single point with density of states (12 atoms, 200 k-points, 1,500-point k-mesh for the density of states): 1.9 min on 16 vCPUs (Intel Xeon)."]}}